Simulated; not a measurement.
{"subject": "Diffusion of one Cu adatom on two layers of pseudomorphic Pd on Ru(0001)", "series": ["Adatoms on two layers of pseudomorphic Pd on Ru(0001), in which the adatom changes", "Cu adatoms on Ru(0001), with a pseudomorphic cap beneath them, in which the cap changes"], "substrate": "The cell has Pd₃₂Ru₄₈ and one adatom, in 10.79 × 10.79 Å at 60°, and is 24.0 Å high. It was cut from the hcp crystal (a = 2.697 Å in r²SCAN+rVV10, and r²SCAN+rVV10's c/a of 1.577), with close-packed rows along x, and its lowest 32 atoms are held. The added element's arrangement is a chosen model, begun on the sites that continue the metal's own stacking, and wasn't compared with others, such as mixed, clustered or misfitted ones. The clean slab was relaxed in each semilocal method, also from one random shake, which found nothing lower by over 0.02 eV. No other reconstruction was tried, whatever the real face does.", "method": {"r²SCAN+rVV10": "Plane-wave PAW in the DFT code, with a cutoff of 450 eV (the middle of a smooth one), 3 × 3 k-points centred on Γ, Gaussian smearing of 0.15 eV extrapolated to zero, and a dipole correction. Sites and saddles were run without spin, unless a test of each found a lower magnetic state. Each site and saddle is converged to 0.03 eV/Å on DFT's own forces, and each saddle's DFT curvature along its path is negative or nearly zero, unless a doubt says otherwise. Forces had an SCF tolerance of 1e-6 eV an atom, which is looser than the default. Each energy had the default, and the program's search for lower electronic states.", "PBEsol": "Converged in the same way at its own lattice constant (-0.2%), with a cutoff of 420 eV. Its points began at r²SCAN+rVV10's, and it had no search of its own for other sites or paths.", "RPBE": "Converged in the same way at its own lattice constant (+1.4%), with a cutoff of 420 eV. Its points began at r²SCAN+rVV10's, and it had no search of its own for other sites or paths.", "search": "The learned potential PET-MAD-S v1.6.0, corrected to this case's 9 r²SCAN+rVV10 points, proposed the structures. From 6 unlike places it found 2 sites and traced 1 path between sites, and 4 exchanges with one surface atom, of which DFT followed the lowest if it came within about 0.6 eV of the hops. Every energy here is DFT's, but which sites a saddle joins, and the stability of each point in other directions, rest on that corrected potential. An exchange that DFT didn't follow can still end far below the adatom's lowest site.", "left_out": "The energies have no zero-point or thermal part, and no spin–orbit coupling. The cell is neutral, and the surface has no defects but those named."}, "known_errors": ["No measurement on a strained, capped, alloyed or partly covered metal was compared. Against 87 measured barriers on flat faces, mostly of metals, r²SCAN+rVV10's median error is 26% (0.08 eV), more often too high than too low, which misses our mark of 20%. Between cases that share an adatom or a substrate and differ by over 0.1 eV, it has the right order in 169 of 186 pairs, with a mean error of 47% of the mean difference. The measurements have errors too, and those of different laboratories sometimes differ severalfold. On the 67 that all three have, the median errors are 25% in r²SCAN+rVV10, 26% in PBEsol and 19% in RPBE.", "Against 26 measured adsorption energies of metal atoms, nearly all on metals, r²SCAN+rVV10's median error is 26% (0.53 eV; always guessing the measured median gives 15%), and it binds too strongly in 21. That misses our mark of 10%.", "A harder search from other starts, begun on another potential, was made for 24 random cases of this sort. It changed none of 31 barriers by over 0.03 eV, and 2 more had a value in only one of the searches. Rearranged structures are only met by chance, and it met one over 0.1 eV below the usual search's lowest in 1 of those cases. In one its lowest site was 1.6 eV (20%) higher.", "In 15 random cases on flat metals, two more layers with a finer k-mesh and more vacuum changed barriers by a mean of 0.01 eV (2% of their mean size) and at most 0.03 eV, and adsorption energies by a mean of 0.04 eV (1% or less of their mean size) and at most 0.14 eV. In 1 case the larger cell gave no barrier. In one more the two cells' lowest sites were unlike structures, 2.8 eV apart.", "In 11 random cases on flat metals, a wider cell changed barriers by a mean of 0.01 eV (3% of their mean size) and at most 0.07 eV, and adsorption energies by a mean of 0.04 eV (1% of their mean size) and at most 0.11 eV. In one more the two cells' lowest sites were unlike structures, 1.1 eV apart."], "meanings": "An adsorption energy is from the clean slab and the free atom, and is negative where the atom binds. A barrier for hopping is the highest saddle on the lowest route that was found from the adatom's lowest site to a copy of it, less that site's energy. A structure counts as rearranged, and not as a site, if an atom of the slab has left its place, or if the adatom lies over 2 Å below where it would touch the slab from above (by covalent radii).", "energies_eV": {"barrier for hopping, in the easiest direction": {"r²SCAN+rVV10": 0.109, "PBEsol": 0.112, "RPBE": 0.09}, "adsorption energy": {"r²SCAN+rVV10": -3.261, "PBEsol": -3.197, "RPBE": -2.366}}, "agreement_between_methods": ["The barrier for hopping spans 0.022 eV among these 3 methods, or 21% of their mean size.", "The adsorption energy spans 0.895 eV among these 3 methods, or 30% of their mean size.", "They agree on the sign of each energy that more than one of them gives."], "rates_per_second": {"about": "At 25, 100, 250 and 400 °C, for crossing one copy of that saddle from the site that its barrier counts from, by transition-state theory with no tunnelling or recrossing. Every method takes r²SCAN+rVV10's prefactors, which treat the adatom alone, on a held slab, as a quantum harmonic oscillator. The prefactors haven't been checked against measurements, and an error of 0.1 eV in a barrier changes a rate 49-fold at 25 °C and 5.6-fold at 400 °C.", "hopping, in the easiest direction": {"prefactor": "2.1e12, 2.1e12, 2.1e12, 2.1e12 (from vibrations of 2.9, 2.9 and 5.9 THz at the site, and 3.8 and 6.0 THz across the saddle)", "note": "The barrier is under 3 kT from 100 °C in RPBE, and from 250 °C in r²SCAN+rVV10 and PBEsol. The motion is then no longer by separate hops, and the rate is only a scale.", "r²SCAN+rVV10": "3.1e10, 7.2e10, 1.9e11, 3.3e11", "PBEsol": "2.7e10, 6.6e10, 1.8e11, 3.1e11", "RPBE": "6.4e10, 1.3e11, 2.9e11, 4.5e11", "fastest_over_slowest": "2.4, 2, 1.6, 1.5"}}, "routes_in_r²SCAN+rVV10": {"barrier for hopping, in the easiest direction": "Routes of this height span the whole plane. On the corrected potential one of them has 2 moves, of 1.6 and 1.6 Å, and advances by (-2.7, 0.0) Å."}, "sites_and_saddles_in_r²SCAN+rVV10": {"lowest site": {"place": "an fcc hollow (above no atom of the second layer)", "nearest_neighbours_A": "3 Pd at 2.46", "height_over_the_clean_slab's_outermost_atom_A": 1.87, "most_displaced_atom_of_the_slab": "Pd, by 0.04 Å", "adatom's_Bader_charge_e": 0.27, "adatom's_Hirshfeld_moment_muB": 0.0, "change_in_the_work_function_eV": -0.45, "atoms_around_the_adatom_A": "Cu 0.00 0.00 0.00; Pd 1.38 -0.80 -1.88; Pd 0.00 1.59 -1.88; Pd -1.38 -0.80 -1.88; Pd 0.00 -3.11 -1.85; Pd 2.70 1.56 -1.85; Pd -2.70 1.56 -1.85"}, "saddle of the hop": {"energy_over_the_lowest_site_eV": 0.109, "place": "a bridge", "nearest_neighbours_A": "2 Pd at 2.40", "height_over_the_clean_slab's_outermost_atom_A": 1.87, "most_displaced_atom_of_the_slab": "Pd, by 0.09 Å", "adatom's_Bader_charge_e": 0.27, "adatom's_Hirshfeld_moment_muB": 0.0, "change_in_the_work_function_eV": -0.44, "adatom's_rough_share_of_the_motion_along_the_path": 0.96, "atoms_around_the_adatom_A": "Cu 0.00 0.00 0.00; Pd -0.69 -1.24 -1.93; Pd 0.73 1.22 -1.93; Pd -1.97 1.14 -1.79; Pd 2.01 -1.16 -1.80; Pd -0.66 3.51 -1.86; Pd -3.36 -1.19 -1.86; Pd 0.70 -3.52 -1.86; Pd 3.40 1.16 -1.86"}, "other site 1": {"energy_over_the_lowest_site_eV": 0.018, "place": "an hcp hollow (above an atom of the second layer)", "nearest_neighbours_A": "3 Pd at 2.46", "height_over_the_clean_slab's_outermost_atom_A": 1.88, "most_displaced_atom_of_the_slab": "Pd, by 0.03 Å", "adatom's_Bader_charge_e": 0.27, "adatom's_Hirshfeld_moment_muB": 0.0, "change_in_the_work_function_eV": -0.44, "atoms_around_the_adatom_A": "Cu 0.00 0.00 0.00; Pd 1.38 0.79 -1.88; Pd 0.00 -1.59 -1.88; Pd -1.38 0.79 -1.88; Pd 2.69 -1.56 -1.86; Pd 0.00 3.11 -1.86; Pd -2.70 -1.56 -1.86; Pd 0.00 0.00 -4.19"}}, "clean_surface": {"work_function_eV": {"r²SCAN+rVV10": 5.35, "PBEsol": 5.39, "RPBE": 5.09}, "top_layer's_d_band_centre_from_the_Fermi_level_eV": {"r²SCAN+rVV10": {"Pd": -1.93}}}, "free_atom": {"moment_muB": {"r²SCAN+rVV10": 1.0, "PBEsol": 1.0, "RPBE": 1.0}}, "run_times": ["r²SCAN+rVV10 relaxation of a bulk metal in the DFT code (2 atoms): 12 s on 8 vCPUs (AMD EPYC).", "r²SCAN+rVV10 relaxation of a clean slab (80 atoms): 532 s on 16 vCPUs (AMD EPYC).", "search for sites and paths on the learned potential PET-MAD-S v1.6.0 (81 atoms): 259 s on 8 vCPUs (AMD EPYC).", "r²SCAN+rVV10 single points that steer the search in the DFT code, 2 runs (81 atoms): 64 to 377 s each on 16 vCPUs (AMD EPYC).", "search for sites and paths on the learned potential PET-MAD-S v1.6.0, corrected to the DFT points so far, 2 runs (81 atoms): 198 to 359 s each on 8 vCPUs (AMD EPYC).", "r²SCAN+rVV10 points that settle a minimum, and its search for lower states, in the DFT code, 2 runs (81 atoms): 851 to 1,123 s each on 16 vCPUs (AMD EPYC, Intel Xeon).", "r²SCAN+rVV10 points that settle a saddle, and its search for lower states, in the DFT code (81 atoms): 1,975 s on 16 vCPUs (Intel Xeon).", "r²SCAN+rVV10 single point of a clean slab, with the search for lower states, in the DFT code (80 atoms): 730 s on 16 vCPUs (AMD EPYC).", "r²SCAN+rVV10 states of a free atom in the DFT code (1 atoms): 31 s on 8 vCPUs (AMD EPYC).", "r²SCAN+rVV10 single points for the adatom's vibrations in the DFT code, 2 runs (81 atoms): 313 to 847 s each on 16 vCPUs (AMD EPYC, Intel Xeon).", "PBEsol relaxation of a bulk metal in the DFT code (2 atoms): 8 s on 8 vCPUs (AMD EPYC).", "PBEsol relaxation of a clean slab, 2 runs (80 atoms): 20 to 292 s each on 16 vCPUs (AMD EPYC).", "PBEsol single point of a clean slab, with the search for lower states, in the DFT code (80 atoms): 504 s on 16 vCPUs (AMD EPYC).", "PBEsol states of a free atom in the DFT code (1 atoms): 11 s on 8 vCPUs (AMD EPYC).", "PBEsol points that settle a minimum, and its search for lower states, in the DFT code, 2 runs (81 atoms): 261 to 511 s each on 16 vCPUs (AMD EPYC, Intel Xeon 6975P-C).", "PBEsol points that settle a saddle, and its search for lower states, in the DFT code (81 atoms): 657 s on 16 vCPUs (AMD EPYC 9755).", "RPBE relaxation of a bulk metal in the DFT code (2 atoms): 8 s on 8 vCPUs (AMD EPYC).", "RPBE relaxation of a clean slab, 2 runs (80 atoms): 31 to 265 s each on 16 vCPUs (AMD EPYC).", "RPBE single point of a clean slab, with the search for lower states, in the DFT code (80 atoms): 757 s on 16 vCPUs (Intel Xeon).", "RPBE states of a free atom in the DFT code (1 atoms): 11 s on 8 vCPUs (AMD EPYC).", "RPBE points that settle a minimum, and its search for lower states, in the DFT code, 2 runs (81 atoms): 299 to 673 s each on 16 vCPUs (AMD EPYC, Intel Xeon).", "RPBE points that settle a saddle, and its search for lower states, in the DFT code (81 atoms): 458 s on 16 vCPUs (Intel Xeon)."]}